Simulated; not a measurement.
{"formula": "C23H16S", "space_group": "P-1", "property": "Bader charges", "method": {"name": "r²SCAN+rVV10, with Bader's analysis of the density", "program": "our DFT code", "known_error": "In our tests on over 100 crystals, our DFT code's and VASP's mean charges of an element differed by 0.01 e in the median, and by about 0.3 e at most, in perchlorates, where our DFT code's match a calculation with all the electrons."}, "notes": ["Sites are numbered by element in the order of the structure's list, and are given only where an element's atoms differ by 0.05 e or more.", "A Bader charge is not an oxidation state: in a salt it's usually smaller, and in an alloy it also counts how the atoms share the space.", "Our own script averages the atoms' charges, and gives any maximum of the density on a bond between two like atoms of a non-metal or metalloid to those atoms.", "The remaining notes are on the crystal's structure and ground state.", "In a crystal of molecules, the gap in r²SCAN+rVV10 was typically 35 to 45% narrower than by G₀W₀ in our tests."], "values": {"mean_charges_e": {"C": -0.04, "H": 0.05, "S": 0.19}, "charges_of_unlike_sites_e": {"C1": -0.04, "C2": 0.03, "C3": -0.05, "C4": -0.03, "C5": -0.02, "C6": 0.0, "C7": -0.2, "C8": -0.01, "C9": -0.02, "C10": -0.03, "C11": -0.02, "C12": 0.01, "C13": -0.05, "C14": -0.04, "C15": -0.04, "C16": 0.0, "C17": -0.04, "C18": -0.04, "C19": 0.01, "C20": -0.04, "C21": -0.04, "C22": -0.04, "C23": -0.21, "H1": 0.06, "H2": 0.02, "H3": 0.06, "H4": 0.05, "H5": 0.05, "H6": 0.05, "H7": 0.03, "H8": 0.08, "H9": 0.01, "H10": 0.02, "H11": 0.06, "H12": 0.06, "H13": 0.05, "H14": 0.05, "H15": 0.05, "H16": 0.04}, "mean_basin_volumes_Å3": {"C": 10.9, "H": 6.7, "S": 24.7}}, "structure": {"cell": {"a": 6.245, "b": 10.609, "c": 12.742, "alpha": 108.92, "beta": 101.66, "gamma": 93.18}, "sites": [["C", "2i", 0.0151, 0.0686, 0.2928], ["C", "2i", 0.0354, 0.7254, 0.4117], ["C", "2i", 0.0564, 0.1271, 0.4108], ["C", "2i", 0.0882, 0.7914, 0.5375], ["C", "2i", 0.0873, 0.4027, 0.83], ["C", "2i", 0.1056, 0.6897, 0.2203], ["C", "2i", 0.1537, 0.3656, 0.6426], ["C", "2i", 0.1699, 0.7539, 0.342], ["C", "2i", 0.1714, 0.9099, 0.7772], ["C", "2i", 0.1763, 0.3289, 0.1702], ["C", "2i", 0.2138, 0.9702, 0.9046], ["C", "2i", 0.2169, 0.4313, 0.763], ["C", "2i", 0.2407, 0.7201, 0.1525], ["C", "2i", 0.2771, 0.7718, 0.6077], ["C", "2i", 0.2655, 0.3233, 0.077], ["C", "2i", 0.2874, 0.4073, 0.2803], ["C", "2i", 0.3173, 0.8298, 0.7255], ["C", "2i", 0.3674, 0.8448, 0.3887], ["C", "2i", 0.4204, 0.5212, 0.7978], ["C", "2i", 0.4323, 0.8074, 0.201], ["C", "2i", 0.4658, 0.3983, 0.0924], ["C", "2i", 0.4962, 0.8704, 0.3206], ["C", "2i", 0.4898, 0.4805, 0.2955], ["H", "2i", 0.0174, 0.273, 0.1575], ["H", "2i", 0.0733, 1.0175, 0.9305], ["H", "2i", 0.1306, 0.006, 0.2551], ["H", "2i", 0.1319, 0.4514, 0.9219], ["H", "2i", 0.2025, 0.1093, 0.4637], ["H", "2i", 0.1764, 0.2613, -0.0083], ["H", "2i", 0.1888, 0.6713, 0.0606], ["H", "2i", 0.2156, 0.412, 0.3519], ["H", "2i", 0.246, 0.8944, 0.9451], ["H", "2i", 0.3587, 0.0465, 0.9403], ["H", "2i", 0.3922, 0.7096, 0.5695], ["H", "2i", 0.3514, 0.0611, 0.6421], ["H", "2i", 0.4173, 0.8932, 0.4804], ["H", "2i", 0.4641, 0.8119, 0.7782], ["H", "2i", 0.4686, 0.604, 0.9807], ["H", "2i", 0.4634, 0.1722, 0.8515], ["S", "2i", 0.3425, 0.4153, 0.5746]], "relaxed_in": "r²SCAN+rVV10", "starting_structure": "a measured one from the Crystallography Open Database"}, "ground_state": {"method": "r²SCAN+rVV10", "program": "our DFT code", "energy_above_hull_meV_per_atom": 141, "magnetic_order": "none"}, "notes_on_the_results": {"notes": ["The remaining notes are on the crystal's structure and ground state.", "Its volume ends 7% smaller than in the measured structure from which it began. The calculation leaves out thermal and zero-point expansion."]}, "run_times": {"this_property": ["Our DFT code, r²SCAN+rVV10 single point with Bader charges (80 atoms, 54 k-points): 70 s on 16 vCPUs (Intel Xeon)."]}}